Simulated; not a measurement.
{"film": "amorphous In–Sb oxide (In:Sb = 5:1)", "defect": "one added H", "series": "Added H atoms in amorphous In–Sb oxide (In:Sb = 5:1), from site to site", "method": "Plane-wave PAW DFT in our DFT code, at the one k-point (¼, ¼, ¼) and at the film's own fixed lattice. r²SCAN found the structures, with the middle of a smooth cutoff at 330 eV in the searches and then at 540 eV. HSE06, DD-PBE0 and HISS are single points at those structures, at 510 eV. DD-PBE0 has 1/ε∞ = 0.25 of exact exchange, by the film's calculated ε∞, and HISS is a double range-separated hybrid. An even number of electrons was relaxed without spin, and then tested for a lower magnetic state in r²SCAN, but in the hybrids only at saddles with a narrow gap. \"HSE06, relaxed\" is no single point, but has each structure converged again in HSE06. At each charge DFT relaxed starting structures about the site, and for a full shell that stayed there a learned potential proposed more. The lowest form at the site was taken, which needn't be the lowest in the cell. Where hops were searched, it then settled, step by step, into any lower minimum that it reaches with its electrons kept, either over less than 0.2 eV or, if that minimum is no hop away, by a way no higher than its lowest hop. Values are for the settled form unless they say otherwise. H was searched throughout one sphere, of radius 3.5 Å about an O, so its forms lie at different places. At +1 it's a hydroxyl. At −1 it was searched as H⁻ on metal, and separately as a hydroxyl beside two electrons that metals trap within 4.2 Å of the H, and a level takes the lower of those in each method unless it says otherwise. That second search mostly began by drawing two metals together as the O between them made way, or by making room for a lone pair on any Sn, Sb or Ge. It had no learned potential, hops or settling, so how fast its form arises is unknown, and charge 0 wasn't started from it. A formation energy has the Fermi level at the conduction edge, counts O from ½O₂ and H from ½H₂ at rest, and has Kumagai and Oba's correction for a charge's images. A level (q/q′) is the Fermi level at which those charges tie. Levels are counted from the same method's conduction edge in the perfect cell, with its atoms at rest, so a negative one is in the gap and a positive one in the band. That edge is at Γ, from a 2×2×2 mesh. Electrons that spread over more than a quarter of the atoms are the band's, and give no value. Atoms' shares and charges, lengths and harmonic wavenumbers are r²SCAN's. A free energy adds the ideal gas and three modes for each atom that comes or goes, and no other change in the film's vibrations or edges. To see whether the glass itself had relaxed, each full shell's form was undone, with any missing O put back in the best of up to 25 holes. A form one hop away wasn't, and may include such a gain. It's the end of one of the lowest few hops, and others may end lower. A metal counts as bonded to O and to H within 2.65 and 2.45 Å for In and 2.55 and 2.25 Å for Sb. A bond to O is broken or made if it passes that by 0.15 Å on both sides. Coordinates are in Å from the O, the vacant site, the H or the middle of two H.", "film's_making": "The film is modelled by 6 cubic and periodic cells of 160 atoms, with no surface and no hydrogen of their own. They're fully oxidised (In at +3, Sb at +5), so no cation dopes them, and they have no carriers. A learned potential cooled each from a melt, at 30 K/ps from 1,900 to 700 K, at no pressure. Its cations began mixed at random, and cells so small can't show whether they would separate. 4 more of this film's cells were dropped for an O–O bond. r²SCAN relaxed the cells to zero pressure, though a cube keeps a shear stress, mostly of 1 to 2 GPa, and aged them: it put a vacancy (neutral, and +2) or a proton at each O, or a hydride beside each metal atom, relaxed, undid that and relaxed again, and kept forms that were over 0.04 eV lower with no O–O or metal–metal bond. A wider search can still find lower ones. A sputtered or ALD film isn't made so, and its structure may differ.", "known_errors": "A random sample of defects was repeated, across some tens of amorphous oxides of In or Sn with various other cations. At the same structures, 34 r²SCAN levels differed in VASP by 0.03 eV, and 70 formation energies by 0.05 (root mean squares; 2 and 4% of the gap). From each method's conduction edge, 136 levels lay on average 0.53 eV higher in r²SCAN than in the RPA with G₀W₀'s edge, and 0.38 higher in HSE06 (20 and 14% of G₀W₀'s gap). DD-PBE0's and HISS's differed from the RPA's by 2 and 4% of it (root mean squares), though their gaps are 19 and 23% wider. None of those was a one-electron level, or that of a hydroxyl's own search. At 16 sites in ten oxides with other cations than In, Ga and Zn, about 50% more starts were added to r²SCAN's search for a hydroxyl at −1. Fourteen kept their energy within 0.05 eV. One came out 0.09 eV higher, and one 0.74 lower, which lowers its level by about a third of r²SCAN's gap. The following tests are of the same methods in amorphous In–Ga–Zn oxides. At 34 sites r²SCAN's search was repeated with twice the effort and another seed. Of their 60 forms, 49 kept their energy within 0.05 eV. Seven came out lower, by up to 0.4 eV (about 30% of r²SCAN's gap), and four higher, by up to 0.75. Forms in five compositions were relaxed again in cells eight times as large, in r²SCAN at the lower cutoff and with no new search. Some bare vacancies then gave their electrons to the band, and fell by 0.4 to 1.5 eV (30% of r²SCAN's gap or more), so the small cell can hold forms that a film wouldn't. They were all three neutral ones whose filled level lay within 0.3 eV of the conduction edge, three of 13 from there to 0.7, and seven of nine at +1 within 0.6, but none of 13 deeper forms. With electrons kept at the defect, 39 levels moved by 0.05 eV (root mean square; 4% of that gap), and 81 formation energies by 0.06, but 20 others, in which more than five atoms move over 0.5 Å, by 0.18 (15%). Those tests were made before the hydroxyl was searched at −1. With about twice the starts its energy stayed within 0.05 eV at 17 of 24 sites, fell at six, by up to 0.3 eV (about 25% of r²SCAN's gap), and rose at one, by 0.4. A site then also starts from the whole cell's other minima, which lowered about one in eight, by a median of 0.3 eV and up to 1.2. Others may be missed by as much. In cells eight times as large, 20 forms with two electrons trapped beside one H were relaxed again too. Five of the nine whose filled level lay over r²SCAN's conduction edge or within 0.3 eV of it gave them to the band, but none of 11 deeper ones. With their electrons kept, their levels moved by 0.05 eV (root mean square; 3% of r²SCAN's gap). With the hydroxyl, 13 r²SCAN levels differed in VASP by 0.02 eV (2% of the gap), and 11 lay on average 0.57 eV over the RPA's, HSE06's 0.36 over, DD-PBE0's 0.04 under and HISS's 0.06 over (19, 12, 1 and 2% of G₀W₀'s gap). The correction for images puts its whole charge at the H, which by a model of two point charges lowers its level by about 0.02 eV.", "lab_check": "Nothing that this method gives for defects in this film has been checked against measurements. Against six measured amorphous oxides with Sn or Mg, HSE06's gaps were on average 31% too narrow, and HISS's and DD-PBE0's 12 and 15% off (root mean squares). What follows is of the same method in oxides of In, Ga and Zn alone. We found no measured thermodynamic level or formation energy of this defect in an amorphous film, so those and their trends with composition are unchecked. r²SCAN and HSE06 make H a shallow donor in crystalline ZnO, In₂O₃ and β-Ga₂O₃, as H or muonium is observed to be, while DD-PBE0 and HISS put its (+1/−1) level 0.3 eV under β-Ga₂O₃'s conduction edge. In dense amorphous InGaZnO₄ each method makes the lowest H⁺ stabler than the lowest H⁻ up to the conduction edge, in all eight cells, and in HSE06 no neutral atom was stable at any of 58 sites, as measured carriers and muons imply. A hydroxyl beside two trapped electrons, which was searched after that check, is stabler than the cell's lowest H⁺ at the edge in one of them in DD-PBE0 and HISS, and in none in r²SCAN or HSE06. With no bar set, H⁻'s filled level there (at the 50 or so sites where it stood out from the valence band) was on average 27% shallower in HSE06 than a measured state that grows with H but may be OH's, and 3 to 6% deeper in HISS and DD-PBE0. Five of hydrogen's harmonic wavenumbers in crystalline ZnO and In₂O₃ were 5.3% from measured ones in r²SCAN (root mean square, with the stretches' anharmonicity taken out), which just misses our bar of 5%. HSE06's gap of amorphous InGaZnO₄ is 21% under measured ones, and DD-PBE0's and HISS's are 8 to 9% over.", "cell": {"atoms": "In50 Sb10 O100", "side_Å": 12.8, "film's_density_g/cm³": 6.74}, "site": "cell 3, site 70, an O that was chosen at random, apart from its cell's others", "cell's_gap_eV": {"HSE06": 2.07, "DD-PBE0": 2.76, "HISS": 3.07, "HSE06, relaxed": 2.25}, "calculated_static_permittivity_in_the_correction": 16.4, "those_methods_agree_on_it": true, "notes": ["HSE06's relaxation of the perfect film moved an atom by 0.5 Å, so its formation energies may include a change of the film's own.", "In the second form at −1, a start whose charge was trapped further off, and so doesn't count as this defect's, lay 0.6 eV lower in the search.", "In the second form at −1, the film doesn't go back once the defect is undone, but in r²SCAN stays 1.30 eV over where it began."], "note_on_the_runs": "A run of rough relaxations has up to four, with the time of all and the steps of the longest.", "run_times": ["rough r²SCAN relaxations of a search, in our DFT code, 61 runs (160 to 161 atoms): 49 to 1,554 s each on 4 vCPUs (AMD EPYC, AMD EPYC 9755, Intel Xeon).", "relaxations with a learned potential, and not DFT, 2 runs (161 atoms): 8 to 9 s each on one shared H100.", "r²SCAN relaxation and single point, in our DFT code, 6 runs (160 to 161 atoms): 152 to 370 s each on 8 vCPUs (AMD EPYC, AMD EPYC 9755, Intel Xeon).", "single points in HSE06, DD-PBE0, HISS, with the search for lower states, in our DFT code, 3 runs (160 to 161 atoms): 641 to 848 s each on 16 vCPUs (AMD EPYC).", "HSE06 relaxation and single point, in our DFT code, 3 runs (160 to 161 atoms): 372 to 531 s each on 16 vCPUs (AMD EPYC).", "r²SCAN force constants by finite differences, in our DFT code, 3 runs (161 atoms): 336 to 585 s each on 8 vCPUs (AMD EPYC, Intel Xeon).", "the molecule H₂ in each method, in our DFT code (2 atoms): 65 s on one H200.", "single points in HSE06, DD-PBE0, HISS, with the search for lower states, in our DFT code (161 atoms): 37 s on one H100.", "HSE06 relaxation and single point, in our DFT code (161 atoms): 26 s on one H100.", "single points in r²SCAN, HSE06, DD-PBE0, HISS, with the search for lower states, in our DFT code (160 atoms): 2,347 s on 32 vCPUs (AMD EPYC).", "single points in HSE06, with the search for lower states, in our DFT code (160 atoms): 37 s on one H100."]}